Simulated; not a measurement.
{"material": "amorphous Si₆₀Mg₄₀ oxynitride with 51% N", "family": "silicate glasses and oxynitrides", "design": {"base": "Si", "second": "Mg", "second_percent": 40, "third": null, "third_percent": 0, "fourth": null, "fourth_percent": 0, "nitrogen": 51}, "nominal_atomic_percent": {"Mg": 17.58, "N": 28.58, "O": 27.46, "Si": 26.37}, "method": "One cell of this glass, which learned potentials quenched from the melt and DFT then relaxed. One cell's values scatter about the glass's. Springs kept the hot anions from pairing. So fast a quench leaves more disorder than a real glass has, and the composition may really crystallise or unmix. VASP then calculated the cells in r²SCAN+rVV10 at one k-point, without spin. A cell counts as relaxed if no force is over 0.15 eV/Å. A learned potential proposes how the ions follow a strain or a field, and directions in which it slides are pinned. That can leave one cell's modulus a fifth too high. The moduli are Voigt's averages, an upper bound. Neighbours are counted within 1.32 times the cation's usual distance to its three nearest anions, and their means are over the cations. The mean bond length averages each kind of bond's median. The formation energy is from the elements' crystals and molecules, whose runs had their own cutoff and k-meshes, with no correction. The electrons' responses are plain r²SCAN's. The spectrum is of independent electrons on a finer mesh, with the empty bands raised by HSE06's shift. Tauc's line is fitted where α is 30,000 to 200,000 per cm, and no gap is given where it ends well below the cells' lowest transitions. The index is at 633 nm, from ε∞ in a finite field, with that spectrum's dispersion.", "check_against_measurements": {"summary": "Against measurements on dense films and bulk glasses of oxides and oxynitrides, this method's mean error, and its root-mean-square error in a change, were: density 1% low and 5% (45 cases); Young's modulus 18% low and 21% (29 cases); index 1% high and 3% (34 cases); dielectric constant κ 3% low and 37% (76 cases); Tauc gap 13% low and 23% (31 cases, and 1 with no value). Over amorphous materials of all sorts, they were 1% high and 2% for 50 bond lengths, and 1% high and 13% for 53 coordination numbers. No formation energy or thermal conductivity was compared.", "properties": {"density": {"bar": "met", "least_change_taken_as_resolved": "12%"}, "Young's modulus": {"bar": "missed, with an error in a change of 21% (23% among films), against a bar of 11% and 64% for predicting no change", "least_change_taken_as_resolved": "26%"}, "refractive index": {"bar": "missed, with an error in a change of 4.1% among films, against a bar of 3.5% and 19% for predicting no change", "least_change_taken_as_resolved": "7%"}, "dielectric constant κ": {"bar": "missed, with an error in a change of 37% (45% among films), against a bar of 15% and 90% for predicting no change", "least_change_taken_as_resolved": "45%"}, "Tauc gap": {"bar": "missed, with an error in a change of 23%, against a bar of 9% and 39% for predicting no change", "least_change_taken_as_resolved": "26%"}, "mean bond length": {"bar": "missed, with an error in a change of 2.7% among films, against a bar of 2% and 22% for predicting no change", "least_change_taken_as_resolved": "4%"}, "mean coordination number": {"bar": "missed, with an error in a change of 13% (15% among films), against a bar of 10% and 69% for predicting no change", "least_change_taken_as_resolved": "17%"}}}, "atoms_in_the_cell": {"Mg": 17, "N": 28, "O": 27, "Si": 26}, "density_g_per_cm3": 2.953, "youngs_modulus_gpa": 156.873, "mean_coordination": 4.326, "mean_bond_length_angstrom": 1.882, "formation_energy_ev_per_atom": -2.017, "bulk_modulus_gpa": 115.29, "shear_modulus_gpa": 61.605, "failures": [], "structure_from_the_learned_potential": {"cubic_cell_side_angstrom": 10.357, "positions_angstrom": {"Mg": [[0.455, 8.683, 3.772], [5.142, 6.225, 4.5], [3.683, 5.612, 7.275], [8.266, 0.766, 3.69], [3.82, 1.791, 0.846], [5.697, 2.875, 8.377], [8.286, 7.778, 8.806], [8.67, 9.015, 6.17], [9.361, 5.259, 10.195], [2.79, 3.553, 5.337], [5.72, 8.913, 5.899], [3.735, 8.647, 9.321], [0.993, 7.956, 7.596], [5.746, 5.542, 9.686], [8.838, 2.412, 8.115], [1.175, 2.156, 2.972], [9.635, 3.418, 4.826]], "N": [[0.805, 7.276, 2.267], [8.511, 6.728, 6.86], [3.378, 9.574, 5.335], [6.855, 4.298, 7.119], [4.803, 4.183, 4.847], [1.913, 4.943, 3.884], [3.046, 5.86, 1.315], [7.836, 9.619, 2.438], [0.33, 9.586, 0.605], [7.927, 9.863, 9.85], [1.417, 7.467, 5.41], [9.838, 5.339, 4.858], [6.96, 1.344, 7.779], [7.697, 1.791, 1.22], [6.619, 2.442, 4.887], [10.008, 3.491, 0.574], [4.034, 6.406, 9.107], [1.819, 0.039, 3.056], [3.228, 9.899, 0.659], [1.494, 2.902, 8.669], [1.684, 1.74, 0.987], [1.683, 4.987, 6.675], [5.139, 2.674, 2.245], [7.192, 5.406, 4.547], [3.425, 7.215, 3.457], [9.043, 1.874, 6.12], [9.52, 4.372, 8.163], [7.669, 4.17, 1.93]], "O": [[4.096, 2.066, 9.383], [9.828, 10.195, 4.683], [5.765, 0.136, 0.853], [3.928, 3.655, 7.457], [8.712, 7.853, 4.464], [9.984, 1.268, 9.38], [1.834, 7.644, 10.029], [5.027, 7.977, 1.256], [1.375, 5.353, 9.38], [7.2, 10.31, 5.338], [7.179, 8.916, 7.454], [7.791, 6.891, 2.317], [6.183, 7.991, 4.171], [9.512, 2.379, 3.1], [3.216, 1.294, 7.085], [9.844, 9.084, 8.252], [6.063, 3.673, 10.175], [4.587, 10.005, 3.053], [5.53, 5.729, 2.432], [4.231, 7.134, 6.011], [1.007, 0.177, 6.607], [9.624, 7.184, 10.265], [7.584, 5.919, 9.195], [3.7, 1.773, 4.289], [5.205, 9.712, 8.713], [1.016, 2.259, 4.977], [2.59, 9.02, 7.82]], "Si": [[6.713, 10.12, 8.483], [4.61, 9.561, 1.49], [7.357, 1.397, 6.097], [7.385, 0.096, 1.051], [1.078, 5.707, 5.211], [7.143, 5.491, 2.794], [3.055, 7.835, 5.059], [2.597, 10.21, 6.772], [0.873, 4.432, 8.069], [3.102, 2.481, 8.223], [8.894, 2.958, 1.686], [0.092, 1.042, 5.604], [6.405, 4.106, 5.501], [9.677, 10.019, 9.607], [2.028, 6.179, 2.732], [8.127, 5.294, 7.721], [3.295, 0.174, 3.883], [0.69, 2.401, 10.148], [2.656, 6.183, 10.02], [7.524, 8.216, 3.27], [5.075, 2.719, 3.926], [1.75, 0.04, 1.3], [6.453, 3.053, 1.271], [8.582, 6.311, 5.234], [4.303, 6.757, 2.06], [0.508, 7.844, 0.71]]}}, "structure_relaxed_by_dft": {"cubic_cell_side_angstrom": 10.343, "positions_angstrom": {"Mg": [[0.438, 8.677, 3.757], [5.139, 6.228, 4.478], [3.676, 5.609, 7.264], [8.264, 0.772, 3.69], [3.823, 1.758, 0.838], [5.682, 2.893, 8.36], [8.28, 7.778, 8.79], [8.663, 9.02, 6.164], [9.335, 5.259, 10.18], [2.805, 3.563, 5.348], [5.71, 8.902, 5.892], [3.702, 8.623, 9.31], [0.957, 7.871, 7.557], [5.751, 5.542, 9.684], [8.82, 2.407, 8.119], [1.2, 2.189, 2.974], [9.628, 3.405, 4.818]], "N": [[0.802, 7.261, 2.266], [8.531, 6.727, 6.856], [3.378, 9.552, 5.328], [6.813, 4.323, 7.118], [4.798, 4.19, 4.812], [1.893, 4.92, 3.882], [3.039, 5.826, 1.321], [7.846, 9.613, 2.434], [0.336, 9.57, 0.597], [7.921, 9.844, 9.83], [1.402, 7.458, 5.376], [9.812, 5.325, 4.836], [6.94, 1.342, 7.774], [7.692, 1.79, 1.218], [6.616, 2.45, 4.881], [9.998, 3.498, 0.574], [4.031, 6.371, 9.099], [1.811, 0.037, 3.059], [3.228, 9.9, 0.653], [1.485, 2.901, 8.647], [1.681, 1.742, 0.99], [1.656, 5.036, 6.687], [5.124, 2.658, 2.232], [7.173, 5.423, 4.547], [3.421, 7.187, 3.45], [9.03, 1.872, 6.119], [9.49, 4.366, 8.164], [7.66, 4.16, 1.946]], "O": [[4.094, 2.164, 9.389], [9.816, 10.19, 4.682], [5.766, 0.128, 0.843], [3.871, 3.621, 7.351], [8.706, 7.852, 4.462], [9.968, 1.269, 9.368], [1.859, 7.628, 10.037], [5.024, 7.961, 1.252], [1.358, 5.347, 9.382], [7.188, 10.298, 5.335], [7.17, 8.904, 7.444], [7.789, 6.888, 2.31], [6.174, 7.989, 4.161], [9.512, 2.37, 3.099], [3.241, 1.217, 7.152], [9.839, 9.071, 8.225], [6.098, 3.679, 10.152], [4.575, 9.991, 3.042], [5.532, 5.713, 2.417], [4.224, 7.112, 5.999], [1.016, 0.178, 6.605], [9.631, 7.177, 10.225], [7.575, 5.933, 9.187], [3.7, 1.768, 4.298], [5.182, 9.68, 8.694], [1.027, 2.272, 4.989], [2.561, 8.928, 7.791]], "Si": [[6.692, 10.104, 8.476], [4.607, 9.545, 1.481], [7.341, 1.401, 6.093], [7.385, 0.097, 1.047], [1.061, 5.702, 5.199], [7.143, 5.49, 2.796], [3.046, 7.817, 5.045], [2.593, 10.15, 6.774], [0.859, 4.433, 8.066], [3.085, 2.471, 8.204], [8.888, 2.957, 1.686], [0.098, 1.049, 5.608], [6.39, 4.114, 5.491], [9.67, 9.999, 9.588], [2.021, 6.162, 2.732], [8.108, 5.298, 7.712], [3.288, 0.174, 3.882], [0.694, 2.408, 10.137], [2.657, 6.155, 10.015], [7.522, 8.213, 3.264], [5.07, 2.719, 3.914], [1.744, 0.045, 1.304], [6.446, 3.048, 1.271], [8.57, 6.309, 5.227], [4.297, 6.733, 2.048], [0.518, 7.832, 0.711]]}}, "run_times": ["melt and quench on the learned potential PET-MAD-S 1.6 (with VASP's single points, to correct its pressure), 6 runs (98 to 104 atoms): 3,058 to 5,077 s each on 4 vCPUs (AMD EPYC, Intel Xeon).", "r²SCAN+rVV10 relaxation in VASP, 6 runs (98 to 104 atoms): 166 to 417 s each on 16 vCPUs (AMD EPYC, Intel Xeon).", "r²SCAN response to a field in VASP, 4 runs (98 to 104 atoms): 416 to 719 s each on 16 vCPUs (AMD EPYC, Intel Xeon).", "r²SCAN+rVV10 force constants in VASP, 4 runs (98 to 104 atoms): 332 to 671 s each on 16 vCPUs (AMD EPYC, Intel Xeon).", "r²SCAN+rVV10 elastic constants in VASP, 6 runs (98 to 104 atoms): 527 to 934 s each on 16 vCPUs (AMD EPYC, Intel Xeon).", "HSE06 levels in VASP, 4 runs (98 to 104 atoms): 94 to 136 s each on 16 vCPUs (AMD EPYC, Intel Xeon).", "r²SCAN optical spectrum in VASP, 4 runs (98 to 104 atoms): 289 to 702 s each on 16 vCPUs (AMD EPYC, Intel Xeon)."]}